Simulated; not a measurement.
{"formula": "ZrRhZn4", "space_group": "F-43m", "property": "optical response and colour of a metal", "method": {"name": "r²SCAN", "program": "dft", "known_error": "In our tests on 21 metals, its reflectance near 633 nm missed the measured one by 4 percentage points in the median, but by 19 to 28 in copper, TiN and AuAl₂, and in an earlier test by 38 in VN."}, "notes": ["The spectrum is that of independent particles, without local fields or spin–orbit coupling. The free electrons' damping isn't calculated, but taken as 0.1 eV. The transitions between bands are smeared by 0.1 eV, and their lifetimes, which would smooth peaks and dips, are left out.", "A reflectance is a flat surface's at normal incidence, and the colour is that of its mirror reflection in daylight. They and ε are means over polarisations. The film is free-standing and has that mean ε, and the sunlight is AM1.5G. The sphere is far smaller than the wavelength, and a value for a range is a mean over photon energy. The dip is the lowest clear local minimum from 390 to 750 nm, and its place is only rough.", "These are the figures of the magnetic order that is given, and can change much with that order. The plasma energy and colour can be far off if the moments are false.", "The lowest plasmon is taken as the first energy at which ε₁ rises through zero with an ε₂ under 2, or under 5 if that zero is sharp. The strongest peak of energy loss can lie far higher. Over 8 eV ε₁ often grazes zero, so the plasmon can be many eV wide, and another zero could have counted. Its energy hasn't been tested against measurement.", "The remaining notes are on the crystal's structure and ground state.", "r²SCAN can give a metal moments that are too large, or that the real one lacks, and can choose the wrong order."], "structure": {"cell": {"a": 7.057}, "sites": [["Zr", "4a", 0, 0, 0], ["Rh", "4c", 0.25, 0.25, 0.25], ["Zn", "16e", 0.6247, 0.6247, 0.6247]], "relaxed_in": "r²SCAN", "starting_structure": "a calculated one from the Alexandria database"}, "values": {"unscreened_plasma_energy_of_free_electrons_eV": 1.83, "lowest_plasmon_eV": 14.71, "interband_onset_eV": null, "reflectance_percent": {"450 nm": 53, "550 nm": 53, "633 nm": 57, "650 nm": 57}, "permittivity_at_633_nm": {"ε1": 12, "ε2": 33}, "dip_in_reflectance": {"wavelength_nm": 480, "reflectance_percent": 51}, "interband_ε2": {"0.5 eV": 15, "0.75 eV": 16, "1 eV": 15, "1.25 eV": 18, "1.5 eV": 22, "2 eV": 32, "3 eV": 22, "5 eV": 8.9}, "colour_CIELAB": {"L*": 78, "a*": 3, "b*": 2, "C*": 3}, "sunlight_absorbed_by_an_opaque_piece_percent": 47, "daylight_through_a_10_nm_film_percent": 17, "absorption_of_a_small_sphere_in_water_um2_per_um3": {"400 to 700 nm": 9.1, "700 to 1350 nm": 2.2}, "mean_interband_ε2_from_800_to_2500_nm": 17}, "ground_state": {"method": "r²SCAN", "program": "dft", "energy_above_hull_meV_per_atom": 62, "magnetic_order": "ferromagnetic"}, "notes_on_the_results": {"notes": ["The mean ε₁ first rises through zero at 0.38 eV, but with an ε₂ of 26 that is too damped to count as a plasmon. The lowest zero that is sharp, or has little loss, is the plasmon at 14.71 eV.", "Up to 8 eV, the mean ε₂ of the transitions between bands has local peaks of 35 at 1.8 eV and 26 at 3.3 eV. It is already over 1 at 0.3 eV, the lowest energy that is looked at, so no onset is given. A clear window, in which it stays under 1 just above the plasmon, is looked for only where the plasmon lies under 5 eV.", "The absorption of a small sphere of it in water has no strong, clear peak between 0.5 and 5 eV, but rises to 60 μm² per μm³ by 5 eV. The sphere's plasmon needs ε₁ near −3.5 and a small ε₂."]}, "run_times": {"this_property": ["r²SCAN single point with independent-particle optics (6 atoms, 1,024 k-points, 78 bands, k·p interpolation between the k-points, spin-polarised): 79 s on 4 vCPUs (Intel Xeon)."]}}